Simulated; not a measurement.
{"formula": "Ti3TaFe", "space_group": "C2/m", "property": "relaxed structure and formation energy", "method": {"name": "r²SCAN", "program": "dft", "known_error": "On magnetic metals in our tests, it missed measured formation enthalpies by 0.08 eV per atom and volumes by 2% on average. Its competing phases and elements may have used any of our builds. Put on one zero, their energies agreed within 0.13 meV per atom in nine of ten, but about one magnetic run in fifty ended in another state."}, "notes": ["A learned potential took the relaxation's first steps, and DFT finished it. No distortion of lower symmetry was looked for, except any that an order of spins or orbitals brings, so the crystal may be unstable against one.", "The values with spin–orbit coupling rest on a further run, with no atom moved and the spins started along c. All the others leave it out.", "The hull is built from a list of measured and predicted phases of these elements, in the same method. Most of those were relaxed by a learned potential and then loosely by DFT, which in a few left the potential's cell as it was.", "In our tests the cohesive energies of 22 transition metals missed by 0.4 eV per atom on average, and a compound carries its elements' errors in proportion.", "The states at the Fermi level are averaged over about 0.1 eV.", "A label such as Ti1 counts that element's sites, in the structure's order.", "The formation energy is relative to ω-Ti (lower in r²SCAN than its usual form), bcc Ta and ferromagnetic bcc Fe.", "Our list of phases has no other structure of this formula, so none was compared.", "r²SCAN puts the magnetic metals Cr, Fe and Co too low in energy beside many of their compounds, so one that has been made can seem unstable, most of all where that element is among its competing phases. In our tests, the formation energies of CoSb, Co₂P, Zr₂Co, HfCo₂, FeGe, FeSi and Cr₃Si lay about 0.1 to 0.2 eV per atom above measured ones, but those of Pt's alloys with Cr or Fe (CrPt₃, FePt, FePt₃ and Fe₃Pt) lay about as far below.", "r²SCAN can give a metal moments that are too large, or that the real one lacks, and can choose the wrong order."], "caution": "Some of these results are doubtful; see the notes after them.", "structure": {"cell": {"a": 15.668, "b": 3.027, "c": 6.796, "beta": 102.74}, "sites": [["Ti", "4i", 0.0028, 0, 0.214], ["Ti", "4i", 0.1861, 0, 0.8813], ["Ti", "4i", 0.2004, 0, 0.3277], ["Ta", "4i", 0.4016, 0, 0.452], ["Fe", "4i", 0.4005, 0, 0.9441]], "relaxed_in": "r²SCAN", "before_relaxation": {"source": "a calculated one from the Alexandria database", "space_group": "C2/m", "cell": {"a": 15.745, "b": 3.01, "c": 6.777, "beta": 102.56}, "sites": [["Ti", "4i", 0.0023, 0, 0.2157], ["Ti", "4i", 0.1869, 0, 0.8804], ["Ti", "4i", 0.2003, 0, 0.3271], ["Ta", "4i", 0.4009, 0, 0.4526], ["Fe", "4i", 0.401, 0, 0.944]]}}, "values": {"formation_energy_eV_per_atom": -0.021, "energy_above_hull_meV_per_atom": 73, "cohesive_energy_eV_per_atom": 5.36, "band_gap_eV": 0.0, "states_at_fermi_level_per_eV_per_atom": 1.12, "unenhanced_sommerfeld_coefficient_mJ_per_K2_per_mol_of_atoms": 2.64, "density_g_per_cm3": 8.04, "volume_Å3_per_atom": 15.72, "magnetic_order": "antiferromagnetic", "kind_of_order_is_decided_in_this_method": false, "net_moment_μB_per_formula_unit": 0.0, "formation_energy_with_spin_orbit_eV_per_atom": -0.025, "band_gap_with_spin_orbit_eV": 0.0, "states_at_fermi_level_with_spin_orbit_per_eV_per_atom": 1.09, "dimensions_of_bonding": 3, "is_polar": false, "nearest_neighbours_Å": {"Ti–Fe": 2.5, "Ti–Ta": 2.82}, "neighbours": {"Ti1": "4 Fe (2 at 2.54 and 2 at 2.63 Å), 4 Ta (2 at 2.86 and 2 at 2.92 Å) and 5 Ti (2 at 2.89, 1 at 3.02 and 2 at 3.03 Å)", "Ti2": "2 Fe at 2.50 Å, 8 Ti at 2.73 to 3.03 Å and 2 Ta at 2.82 Å", "Ti3": "2 Fe at 2.63 Å, 3 Ta (2 at 2.85 and 1 at 3.08 Å) and 8 Ti at 2.93 to 3.03 Å", "Ta": "9 Ti at 2.82 to 3.08 Å and 3 Ta (1 at 3.01 and 2 at 3.03 Å)", "Fe": "8 Ti (2 at 2.50, 2 at 2.54 and 4 at 2.63 Å) [cube]"}, "shortest_distances_of_other_pairs_Å": {"Fe–Fe": 3.03, "Ta–Fe": 3.35}, "lowest_mixture_of_other_formulas": [{"formula": "TiFe", "space_group": "Pm-3m", "share_of_atoms": 0.4, "formation_energy_eV_per_atom": -0.228, "structure_is_from": "the Materials Project"}, {"formula": "Ti", "share_of_atoms": 0.4}, {"formula": "Ta", "space_group": "P-42_1m", "share_of_atoms": 0.2, "formation_energy_eV_per_atom": -0.01, "lies_below_the_elements_reference": true, "structure_is_from": "the Materials Project"}], "energy_above_that_mixture_meV_per_atom": 73}, "notes_on_the_results": {"notes": ["The magnetic order is undecided, since the lowest states are too close to rank with confidence."]}, "run_times": {"relaxation_and_ground_state": ["The learned potential PET-OMat, first guess at the structure, which DFT may not use (10 atoms): 9 s on 4 vCPUs (AMD EPYC).", "r²SCAN single point (10 atoms, 80 k-points, spin-polarised): 53 s on 4 vCPUs (Intel Xeon).", "r²SCAN single point, 4 runs (spin-polarised, light settings): from 29 s (10 atoms, 240 k-points) to 8.7 min (20 atoms, 240 k-points) on 16 vCPUs, summing to 13 min.", "r²SCAN relaxation, 2 runs (10 atoms, 240 k-points, spin-polarised): 21 s (5 steps) and 31 s (7 steps) on 16 vCPUs (AMD EPYC).", "r²SCAN single point (10 atoms, 360 k-points, light settings): 19 s on 4 vCPUs (Intel Xeon).", "r²SCAN single point, 24 runs (spin-polarised): from 11 s (10 atoms, 392 k-points, light settings) to 1.7 min (20 atoms, 200 k-points, light settings) on 16 vCPUs, summing to 15 min.", "r²SCAN single point with band energies (20 atoms, 324 k-points, bands at 222 k-points, spin-polarised): 1.7 min on 16 vCPUs (AMD EPYC).", "r²SCAN single point with density of states (20 atoms, 70 k-points, 560-point k-mesh for the density of states, spin-polarised): 54 s on 16 vCPUs (AMD EPYC).", "r²SCAN+SOC single point with density of states (20 atoms, 70 k-points, 560-point k-mesh for the density of states): 2.7 min on 16 vCPUs (AMD EPYC).", "Together these used 9.1 vCPU-hours."]}}